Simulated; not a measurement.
{"formula": "C10H6Te2", "space_group": "P-1", "property": "Bader charges", "method": {"name": "r²SCAN+rVV10, with Bader's analysis of the density", "program": "our DFT code", "known_error": "In our tests on over 100 crystals, our DFT code's and VASP's mean charges of an element differed by 0.01 e in the median, and by about 0.3 e at most, in perchlorates, where our DFT code's match a calculation with all the electrons."}, "notes": ["Sites are numbered by element in the order of the structure's list, and are given only where an element's atoms differ by 0.05 e or more.", "A Bader charge is not an oxidation state: in a salt it's usually smaller, and in an alloy it also counts how the atoms share the space.", "Our own script averages the atoms' charges, and gives any maximum of the density on a bond between two like atoms of a non-metal or metalloid to those atoms.", "The values leave out spin–orbit coupling.", "The remaining notes are on the crystal's structure and ground state.", "In a crystal of molecules, the gap in r²SCAN+rVV10 was typically 35 to 45% narrower than by G₀W₀ in our tests."], "structure": {"cell": {"a": 5.721, "b": 7.903, "c": 10.282, "alpha": 96.49, "beta": 102.89, "gamma": 90.95}, "sites": [["C", "2i", 0.0976, 0.0756, 0.1292], ["C", "2i", 0.1277, 0.0159, 0.8994], ["C", "2i", 0.1292, 0.9467, 0.6668], ["C", "2i", 0.2234, 0.0923, 0.0308], ["C", "2i", 0.2418, 0.0248, 0.789], ["C", "2i", 0.2676, 0.6547, 0.1979], ["C", "2i", 0.2739, 0.5694, 0.9557], ["C", "2i", 0.3766, 0.5777, 0.0937], ["C", "2i", 0.3876, 0.6557, 0.327], ["C", "2i", 0.3958, 0.4932, 0.8641], ["H", "2i", 0.0935, 0.7103, 0.1722], ["H", "2i", 0.1004, 0.6233, 0.9232], ["H", "2i", 0.1964, 0.9438, 0.5763], ["H", "2i", 0.3241, 0.7085, 0.4139], ["H", "2i", 0.3942, 0.1636, 0.0528], ["H", "2i", 0.4141, 0.0929, 0.8043], ["Te", "2i", 0.1972, 0.1713, 0.3324], ["Te", "2i", 0.2874, 0.4632, 0.6545]], "relaxed_in": "r²SCAN+rVV10", "starting_structure": "a measured one from the Crystallography Open Database"}, "values": {"mean_charges_e": {"C": -0.17, "H": 0.08, "Te": 0.63}, "charges_of_unlike_sites_e": {"C1": -0.39, "C2": 0.0, "C3": -0.46, "C4": -0.01, "C5": -0.01, "C6": -0.02, "C7": -0.01, "C8": 0.0, "C9": -0.45, "C10": -0.39}, "mean_basin_volumes_Å3": {"C": 11.4, "H": 6.2, "Te": 36.6}}, "ground_state": {"method": "r²SCAN+rVV10", "program": "our DFT code", "energy_above_hull_meV_per_atom": 300, "magnetic_order": "none"}, "run_times": {"this_property": ["Our DFT code, r²SCAN+rVV10 single point with Bader charges (36 atoms, 90 k-points): 27 s on 16 vCPUs (AMD EPYC)."]}}